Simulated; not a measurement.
{"title": "XeF₂ breaking its Xe–F bond, on bare Ta(110)", "sort": "an etchant's dissociation", "process": "chemical etching, by neutral molecules or atoms in a vacuum, with no ions, light or solvent", "equation": "the surface + XeF₂(g) → F (on 3 Ta) + XeF (on 3 Ta)", "notation": "A star marks an atom that is bound to the rest of the solid, a dot a dangling bond, and (g) one molecule or atom in the gas.", "surface": "bare Ta(110).", "molecules": ["XeF₂, xenon difluoride"], "series": [{"series": "A molecule breaks one of its bonds on a bare surface (the surface: bare Ta(110))", "what_changes": "the etchant", "here": "XeF₂"}, {"series": "A molecule breaks one of its bonds on a bare surface (the etchant: XeF₂)", "what_changes": "the surface and its site", "here": "bare Ta(110)"}], "method": {"slab": "The slab was cut from the bulk crystal, with 4 atomic layers. The lowest 2 are held at the bulk's places. For this record DFT relaxed all but the 32 held atoms of the slab's 64 (Ta₆₄), in a periodic cell of 11.41 by 11.41 Å at 109° (1.23 nm²) that is 27.5 Å high.", "dft": "Plane-wave PAW DFT, with a cutoff of 570 eV (around which the plane waves fade out), a 3×3 mesh of k-points shifted from Γ by 0.5 and 0.5 of a step, Gaussian smearing of 0.2 eV and a dipole correction. Each gas is one molecule in a box, at the same cutoff. Structures were converged on r²SCAN+rVV10's own forces, to 0.03 eV/Å unless a doubt says otherwise, by our optimiser, in which a learned potential only chooses the next point. Each energy is then a single point with a search for lower electronic states, magnetic ones included. The values in rev-vdW-DF2 and RPBE are such single points on r²SCAN+rVV10's structures, and not those methods' own minima or saddles. RPBE has no dispersion term, so can put a state that dispersion binds, as it does a large adsorbed molecule, far too high.", "search": "Paths were searched with the potential PET-MAD (PET-MAD-S 1.6, learned from r²SCAN without spin), with D3(BJ) added. From 1 choice of reacting atoms it relaxed 80 poses with the bonds half made, tried to climb from 16 of them to saddles, and drove the bonds from 10 other starts, and found 10 paths, repeats included. One of the lowest paths was then tried in DFT. A lower path, or another reaction altogether, may exist. Any barrier between the gas and the path's start wasn't searched for in DFT. Beside those counts, a second search from 33 new starts, with another learned potential, offered DFT no further path. The lowest product was sought from poses of the whole gas, and then by 376 relaxations in another learned potential, with the fragments set down at random sites or as in like cases' products. DFT relaxed 4 of the forms that those searches gave. The times that are listed leave out those searches' runs on the potentials.", "zero_point_terms": "They are harmonic, from the vibrations of 4 atoms at and around the reacting bonds, with all the others held."}, "known_errors": ["This sort of step hasn't been checked against measurements. Where 17 saddles from the same search were set against experiments, mostly for small molecules on silicon and metals, r²SCAN+rVV10's energy from the gas was off by 0.38 eV on average (70% of their mean size), and too low in 16. In a related check of 14 measured bonds of H, O, Cl and I atoms to metals, r²SCAN+rVV10 overbound by a mean 12% (28% in the four with a halogen), where RPBE erred by 5%.", "In a random 44 steps with a whole barrier, a harder search from another seed moved that by a mean 0.04 eV (3%), and lowered no highest saddle by over 0.05 eV, but in two it found only a barrier 0.3 or 0.5 eV (5 or 48%) higher. Of eight with a partial or stray path, it lowered one by 1.05 eV (75% of those barriers' mean). Of 11 with no barrier, it gave a saddle in one. ", "Energies are electronic ones, extrapolated to no smearing, with no zero-point, thermal or entropy terms and no spin–orbit coupling. They hold for this slab and coverage, and the slab's size wasn't varied for this case."], "reacting_bonds": {"mechanism_searched": "One Xe–F bond parts. The halves were drawn towards open atoms of the surface, but are free to end anywhere, or to part further.", "site_and_mechanism": "with only F drawn to Ta", "bonds_to_break": ["F66–Xe65"], "pairs_that_the_search_drew_together": ["Ta49–F66"]}, "outcome": "No barrier was found along this path. DFT followed it downhill to the reacted state. It starts 0.19 eV below the reactants apart, with the gas's nearest atom 3.7 Å from one of the surface's.", "values": [{"quantity": "barrier from the path's start to its end", "definition": "No saddle was found, in r²SCAN+rVV10. The other methods didn't test that.", "eV": {"r²SCAN+rVV10": 0.0}}, {"quantity": "reaction energy", "definition": "The energy of the path's end less that of the reactants apart. It's negative where the step releases energy. The product is the minimum in which this path ends, and may not be the lowest.", "eV": {"r²SCAN+rVV10": -4.73, "rev-vdW-DF2": -4.14, "RPBE": -3.38}, "agreement": "The slab's 2 methods with dispersion agree on the sign, and span 0.59 eV, or 12% of r²SCAN+rVV10's value. RPBE, without dispersion, has the same sign as r²SCAN+rVV10.", "zero_point_term_to_add_eV": {"r²SCAN+rVV10": 0.0}}], "notes": ["A separate search over sites and conformers found no product of this equation alone that lies more than 0.05 eV below this path's."], "states": {"about": "All of these are r²SCAN+rVV10's, unless a key names another method. An atom's number is its place in the cell, and a bonded neighbour is any atom within about 1.3 times the sum of the covalent radii, which at a saddle can be a mere contact. Energies count from the surface before the step, with any arriving gas far away. Where a molecule has no bound empty level, its LUMO is a state of its box. A d band's centre is taken from 10 eV below the Fermi level to 5 eV above. The dipole is the whole cell's, and is positive where its positive end is on top.", "in_order": [{"state": "the surface before the step", "is": "a minimum", "bonded_neighbours_Å": {"Ta49": "10 Ta at 2.78 to 3.29"}, "bader_charges_e": {"Ta49": -0.13}, "work_function_eV": 4.98, "d_band_centres_from_the_fermi_level_eV": {"Ta49": 0.65}, "dipole_e_Å": 0.04}, {"state": "the arriving gas", "is": "a molecule of XeF₂", "lengths_Å": {"F66–Xe65": 1.99}, "bonded_neighbours_Å": {"Xe65": "F66 1.99, F67 1.99", "F66": "Xe65 1.99"}, "bader_charges_e": {"Xe65": 1.21, "F66": -0.6}, "homo_lumo_gap_eV": {"r²SCAN+rVV10": 4.71}}, {"state": "the path's start", "is": "no minimum, but the point from which DFT's free relaxation began, as the potential's search placed it", "energy_eV": -0.19, "lengths_Å": {"F66–Xe65": 2.01, "Ta49–F66": 3.68}}, {"state": "the path's end", "is": "a minimum", "energy_eV": -4.73, "lengths_Å": {"F66–Xe65": 3.29, "Ta49–F66": 2.2}, "bonded_neighbours_Å": {"Ta49": "F66 2.20, 10 Ta at 2.80 to 3.32", "Xe65": "F67 2.22, Ta52 3.04, Ta63 3.13, Ta64 3.16", "F66": "Ta49 2.20, Ta61 2.20, Ta64 2.26"}, "bader_charges_e": {"Ta49": 0.16, "Xe65": 0.17, "F66": -0.79, "sum over the atoms from the gas": -1.31}, "work_function_eV": 6.08, "dipole_e_Å": -0.7, "other_bonds_since_the_reactants": "Ta52–Xe65, Ta61–F66, Ta63–Xe65, Ta64–Xe65 and Ta64–F66 formed"}]}, "structures": {"about": "Positions in Å of the reacting groups and the atoms that hold them, with the vacuum along +z. The minima and saddles are r²SCAN+rVV10's. The slab is periodic in its plane, so two bonded atoms may be printed a cell apart.", "the path's start": "Ta49 3.80 5.38 12.92; Ta52 4.76 2.68 12.89; Ta61 0.94 5.38 12.89; Ta63 2.85 0.00 12.89; Ta64 1.90 2.69 12.89; Xe65 3.77 4.17 18.43; F66 3.60 4.85 16.55; F67 3.94 3.49 20.31", "the path's end": "Ta49 3.80 5.39 12.94; Ta52 4.88 2.69 12.88; Ta61 0.84 5.44 12.89; Ta63 2.82 -0.01 12.92; Ta64 1.86 2.70 12.96; Xe65 3.56 1.70 15.43; F66 2.28 4.49 14.26; F67 3.89 2.19 17.57"}, "run_times": ["search for the step's paths with the learned potential PET-MAD and D3(BJ) (67 atoms): 475 s on 16 vCPUs (AMD EPYC).", "starts for a second search with the learned potential PET-MAD and D3(BJ) (67 atoms): 271 s on 8 vCPUs (AMD EPYC).", "searches for saddles and their ends with a learned potential, and not DFT (67 atoms): 16 s on one shared H100.", "r²SCAN+rVV10 relaxation, with the learned potential PET-MAD choosing the steps, 5 runs (64 to 67 atoms): 458 to 1,737 s each on 16 vCPUs (AMD EPYC 9755, Intel Xeon, Intel Xeon 6975P-C).", "r²SCAN+rVV10 single point, with a search for lower electronic states (64 atoms): 1,972 s on 16 vCPUs (AMD EPYC).", "r²SCAN+rVV10 relaxation of a molecule in the DFT code, with the learned potential PET-MAD choosing the steps (3 atoms): 23 s on 8 vCPUs (AMD EPYC).", "r²SCAN+rVV10 single point of a molecule in the DFT code, with a search for lower electronic states (3 atoms): 21 s on 8 vCPUs (AMD EPYC).", "r²SCAN+rVV10 search for saddles and their ends in the DFT code, with the learned potential PET-MAD choosing the steps (67 atoms): 2,157 s on 16 vCPUs (AMD EPYC).", "a run of the DFT code that needed more memory, 7 runs (67 atoms): 597 to 2,478 s each on 16 vCPUs (AMD EPYC 9755, Intel Xeon).", "r²SCAN+rVV10 single point, with a search for lower electronic states, 6 runs (67 atoms): 1,502 to 2,045 s each on 32 vCPUs (Intel Xeon, Intel Xeon 6975P-C).", "rev-vdW-DF2 single point of a molecule in the DFT code, with a search for lower electronic states (3 atoms): 26 s on 8 vCPUs (Intel Xeon).", "RPBE single point of a molecule in the DFT code, with a search for lower electronic states (3 atoms): 15 s on 8 vCPUs (Intel Xeon).", "rev-vdW-DF2 single point, with a search for lower electronic states (64 atoms): 1,361 s on 16 vCPUs (AMD EPYC).", "RPBE single point, with a search for lower electronic states, 2 runs (64 to 67 atoms): 1,225 to 2,544 s each on 16 vCPUs (AMD EPYC, Intel Xeon).", "rev-vdW-DF2 single point, with a search for lower electronic states (67 atoms): 414 s on 32 vCPUs (AMD EPYC).", "r²SCAN+rVV10 force constants by finite differences in the DFT code, 2 runs (64 to 67 atoms): 982 to 3,461 s each on 16 vCPUs (Intel Xeon).", "r²SCAN+rVV10 force constants by finite differences in the DFT code (3 atoms): 111 s on 8 vCPUs (Intel Xeon)."]}